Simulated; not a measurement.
{"title": "A matched pair for the selective deposition of HfO₂: Hf(NO₃)₄, with SiMe₃(NMe₂) as the inhibitor, on W(110) and on Si₃N₄", "precursor": "Hf(NO₃)₄ [tetrakis(nitrato)hafnium]", "inhibitor": "SiMe₃(NMe₂) [(dimethylamino)trimethylsilane]", "co-reactant": "H₂O [water]", "series": ["Selective deposition: each precursor, after SiMe₃(NMe₂) [(dimethylamino)trimethylsilane], on two surfaces. The first is bare W(110), and the second is amorphous Si₃N₄ with 4.3 NH₂ and 4.3 NH per nm²", "Selective deposition: Hf(NO₃)₄ [tetrakis(nitrato)hafnium], after each inhibitor, on two surfaces. The first is bare W(110), and the second is amorphous Si₃N₄ with 4.3 NH₂ and 4.3 NH per nm²"], "method": "Plane-wave PAW DFT, on periodic slabs. Learned potentials quenched any glass and proposed the poses and paths, and r²SCAN+rVV10 refined the lowest, so it gives the structures, bond lengths and charges. The other functionals' energies are single points on those structures, with hybrids only where the slab has a gap. A lower pose or path may exist, and only a few sorts of first reaction were searched. On a layer those were up to three sorts at what is left of the surface, and one attack on the inhibitor.", "known_errors": "Such calculations failed our test of whether they predict a measured selectivity. A kinetic rule, which we fixed beforehand, turned their energies into a call of growth on one surface, on the other, or with no selectivity. It was right for 22 of 50 published cases (44%), where always saying “no selectivity” is right for 25. Of the 25 selective cases it got 6 and had 3 backwards, and it called 9 of the other 25 selective. Where all the functionals agreed it was right for 19 of 38. On 24 further cases it got 11, as does that same guess. This tests the slabs, the energies and that rule together, and says nothing of any one energy's accuracy. The simpler comparisons of rates that are given here weren't tested themselves, and neither they nor the methods' agreement should be read as a forecast of whether or where a film grows. Each surface is one small, ideal patch, which is taken to stay as it is. A rate is that of the most reactive site that was found, however scarce, so a face with few such sites can seem as reactive as one with many. Steps, grain boundaries, dirt, later reactions, the precursor's decomposition in the gas and the growth of nuclei are left out, so a ratio of first steps' rates isn't a film's selectivity. This method's transition states missed our check against measurements: r²SCAN+rVV10 put 18 of 19, mostly of small molecules on silicon and metals, lower against the gas than experiments do, and was off by 0.38 eV on average (76% of their mean size, or 3.7 decades in a rate at 250 °C), and rev-vdW-DF2 by 0.30 eV (59%). A second check judged r²SCAN+rVV10's mean errors by pass marks that we fixed beforehand. Its measurements are mostly of small molecules, and its desorptions mostly of weakly bound ones, near 200 K. The 55 free-energy barriers to desorption from metals were 22% off, mostly too high, which passes, but is no better than guessing one value for all (rev-vdW-DF2 was 30% off, mostly too low, and misses). Without Au and Ag r²SCAN+rVV10's error is 32%, which would miss. The 31 on bare oxides and graphite were 18% off, which passes (rev-vdW-DF2 was 29% off, and misses). The 20 prefactors of desorption were 1.5 decades off, mostly too high, which only just passes, but is no better than guessing one value for all. The 16 free-energy barriers to a first reaction on metals were 26% off, mostly too low, which misses (rev-vdW-DF2 was 26% off, mostly too low, and misses). The 14 free-energy barriers to a layer's decomposition on metals were 51% off, mostly too high, which misses, and is no better than guessing one value for all (rev-vdW-DF2 was 50% off, and misses). The worst was four times too high, in a perfect layer that left its fragments no free site, and 3 more layers gave no value. The 10 chances that a precursor reacts at a collision were 4.2 decades off, too high in 8, which misses, and is no better than guessing one value for all (rev-vdW-DF2 was 4.0 decades off, too high in 8, and misses). About half of those references are our estimates from the dose that saturates a face, whereas the calculation is for its best site. The 12 chances that H₂ or CH₄ reacts at a collision with a metal were 1.6 decades off, too high in 12, which passes (rev-vdW-DF2 was 1.0 decades off, too high in 10, and passes). The 43 full layers' densities were 27% off, which misses. On metals the outcome was right for 42 of 43 molecules that react on heating, and 18 of 27 that leave whole, which misses. Another 5 of its slowest cases hadn't ended. No rate was checked for a precursor of Mo, Ru or Hf, on a native oxide, or for any precursor on a layer. The Si₃N₄ slab isn't in its lowest form. The values here count from the slab as it was prepared, unless they say otherwise.", "definitions": "Energies are electronic ones, in eV, with no zero-point term. A binding energy, a top and a reaction energy count from the surface and the molecule apart, and are negative where they lie lower. A reaction's top is its highest saddle, or what stands in for one, and its products may lie higher still. Its barrier is that top above the whole molecule's bound state, as it's given. No barrier was searched between that state and the gas or a path's start, so the desorption barrier is taken as the binding's size. A reaction's values are those of the site where its path was followed, and its product may lie lower at another. A table of the fastest reaction's rates takes each method's own fastest at each temperature. But on a layer each reaction's way in from the gas was followed too, and gives the top where it's the harder step. A layer's loss counts from the intact layer, with any co-reactant apart. It's that of one of the better-held molecules, so a weaker one may go sooner, and the last ones later. A method that has no value for it is given r²SCAN+rVV10's in the fates. Those and the uptakes are a freshly dosed layer's, before any co-reactant. A star marks what is bound to the surface, and ·H a molecule or ligand that has taken up a hydrogen.", "rates": {"about": "Rates are by transition-state theory, from each named method's energies on r²SCAN+rVV10's structures, with a value for each temperature. The spread is the range of the methods' logarithms. rev-vdW-DF2 and optB88-vdW are close kin, so their agreement shows little. Gases are ideal, with their translation, rigid rotation, symmetry number and spin. Calculated vibrations are r²SCAN+rVV10's harmonic ones, of the whole molecule and of the surface's light atoms that it engages. A small imaginary one counts as real, and any under 50 cm⁻¹ is raised to that. Estimated vibrations come from a rule of ours, which turns a gas's rigid motions into soft vibrations and is fitted to calculated ones, so their prefactors are only typical ones. On 919 calculated states, most of them outside that fit, it misses the free energy's thermal part by 12% on average (about 13-fold in a rate at 280 °C), and by far more with bulky ligands, so it's shifted to match a like calculated state where there is one. For a bulky precursor that is bonded or reacting on an insulator's layer, that shift instead comes from fits of ours to how tightly its structure is held, made on about 4,000 calculated states. With each face left out in turn, they miss those states' thermal part by 5% on average (about threefold in a rate at 250 °C). They're less sure in the most crowded states, and at a top that is no saddle. On a conductor's layer the same fits are used, and are less sure, since they were made on insulators. They're corrected there by half of their mean miss on the clean face, for that precursor or else for others. Every site is taken to cover 0.2 nm², to match the calculated one, to ignore its neighbours and to trap each molecule that strikes it while it's empty. Desorption follows from that by detailed balance. “At once” marks a constant over kT/h, about 10¹³ s⁻¹, where this theory fails and no spread is given. A reaction's rate is how fast an unreacted site is converted for good, if that were its only reaction. A product can fall back until its by-product leaves, or until a further step uses it up, which is assumed to take a second. Only the time that a site spends unreacted is counted, so a rate can exceed that step's. A reaction with no barrier, whose product lies below the bound molecule, is taken straight from the gas, with no wait as that molecule, so its rate is an upper limit. A layer's group that leaves as a molecule counts as lost only once it's in the gas. An H atom that splits off an arriving molecule on a metal is assumed not to return. The rate includes the wait for a molecule, so it can't exceed the collisions, and methods that all reach that limit may still differ on the barrier. Tunnelling, other conformers and a weakly bound molecule's free gliding are left out, so the spread isn't the whole error. These are single steps on an ideal face, and not rates of growth.", "celsius": [150, 250, 350], "pressures_Pa": {"precursor": 10, "inhibitor": 100, "co-reactant": 100}}, "surfaces": {"W(110)": {"is": "bare W(110)", "work_function_eV": {"r²SCAN+rVV10": 4.99}}, "Si₃N₄": {"is": "amorphous Si₃N₄ with 4.3 NH₂ and 4.3 NH per nm²", "note": "This is one patch of 1.2 nm² of one glass, whose sites differ from each other and from other patches'. Its top has tetrahedra that share an edge, which may be unusually reactive.", "slab's_band_edges_from_the_vacuum_eV": {"r²SCAN+rVV10": {"highest_filled": -4.53, "lowest_empty": -0.76}, "HSE06-D3(BJ)": {"highest_filled": -5.15, "lowest_empty": -0.75}}}}, "precursor_on_the_clean_surfaces": {"W(110)": {"cell": "1.13 nm², 64 atoms before the gas, 3×3 k-points and 540 eV", "doubts": ["Some of these results are doubtful; see the notes after them."], "whole_molecule": "No adsorbed state in which it stays whole is given.", "fastest_reaction_by_r²SCAN+rVV10_at_250_C": {"equation": "Hf(NO₃)₄ → HfN₃O₁₀* + O* + NO*, in which further bonds part too", "doubts": ["Some of these results are doubtful; see the notes after them."], "sort": "scission of its N–O bond", "bader_charge_of_the_gas's_atoms_at_its_end_e": -3.96, "reaction_energy_eV": {"r²SCAN+rVV10": -11.21, "rev-vdW-DF2": -10.42, "optB88-vdW": -10.83, "spread": "0.79 eV (7%)"}, "vibrations": "calculated", "notes_on_the_results": {"doubts": ["No barrier was found on the path to its product, so its rate is an upper limit.", "Bonds other than its own changed too, and the energies include that."]}}, "log10_rate_of_the_fastest_reaction_per_site_per_second": {"r²SCAN+rVV10": [4.1, 4.0, 4.0], "rev-vdW-DF2": [4.1, 4.0, 4.0], "optB88-vdW": [4.1, 4.0, 4.0], "spread": [0.0, 0.0, 0.0]}, "notes_on_the_results": {"doubts": ["No bound state of the whole molecule was found, as the poses that DFT relaxed reacted.", "The search for poses also met a reacted state (Hf(NO₃)₄ → HfN₃O₇* + NO* + O* + O* + O* + O*) at about -26.1 eV in r²SCAN+rVV10, below the bound molecule and every product on the surface that is given. No path to it is given, so the molecule may be held more firmly than these values and rates suggest."]}}, "Si₃N₄": {"cell": "1.16 nm², 105 atoms before the gas, 1×1 k-points and 540 eV", "whole_molecule": {"held_by": "1 bond between its Hf and the face's N and 4 hydrogen bonds between its O and the face's H", "shortest_distances_Å": {"its Hf to the face's N": 2.28, "its O to the face's H": 2.08}, "its_most_stretched_bond": "Hf–O, by 6%", "bader_charge_of_the_bound_molecule_e": -0.22, "binding_energy_eV": {"r²SCAN+rVV10": -1.89, "rev-vdW-DF2": -1.59, "optB88-vdW": -1.9, "HSE06-D3(BJ)": -1.85, "ωB97M-V": -1.97, "spread": "0.38 eV (20%)"}, "vibrations": "calculated", "desorption": {"log10_prefactor_per_second_at_250_C": 19.7, "log10_rate_constant_per_second": {"r²SCAN+rVV10": [-1.4, 2.7, 5.4], "rev-vdW-DF2": [2.2, 5.5, 7.8], "optB88-vdW": [-1.5, 2.6, 5.3], "HSE06-D3(BJ)": [-1.0, 3.0, 5.7], "ωB97M-V": [-2.4, 1.9, 4.7], "spread": [4.6, 3.6, 3.1]}}}, "fastest_reaction_by_r²SCAN+rVV10_at_250_C": {"equation": "N–H* + Hf(NO₃)₄ → N–Hf(NO₃)₃* + HNO₃", "doubts": ["Some of these results are doubtful; see the notes after them."], "sort": "exchange of its NO₃ with the face's N–H", "lengths_at_its_top_Å": {"N–H, parting": 1.46, "H–O, forming": 1.1, "Hf–N, forming": 2.18}, "barrier_eV": {"rev-vdW-DF2": 1.03, "optB88-vdW": 1.08, "HSE06-D3(BJ)": 1.06, "ωB97M-V": 1.18}, "top_eV": {"rev-vdW-DF2": -0.56, "optB88-vdW": -0.82, "HSE06-D3(BJ)": -0.79, "ωB97M-V": -0.79}, "reaction_energy_with_the_by_product_in_the_gas_eV": {"r²SCAN+rVV10": -0.31, "rev-vdW-DF2": -0.24, "optB88-vdW": -0.39, "HSE06-D3(BJ)": -0.47, "ωB97M-V": -0.38, "spread": "0.23 eV (74%)"}, "desorption_barrier_of_the_by_product_eV": {"r²SCAN+rVV10": 0.54, "rev-vdW-DF2": 0.4, "optB88-vdW": 0.52, "HSE06-D3(BJ)": 0.42, "ωB97M-V": 0.53, "spread": "0.14 eV (26%)"}, "vibrations": "calculated", "log10_prefactor_per_second_at_250_C": 12.2, "notes_on_the_results": {"doubts": ["On its path the molecule comes near its periodic image, so the values include that contact."]}}, "log10_rate_of_the_fastest_reaction_per_site_per_second": {"r²SCAN+rVV10": [-0.8, 2.0], "rev-vdW-DF2": [0.6, 1.3, 0.6], "optB88-vdW": [-0.2, 2.6], "HSE06-D3(BJ)": [0.2, 2.5, 2.4], "ωB97M-V": [-1.3, 1.4]}}}, "inhibitor_on_the_clean_surfaces": {"W(110)": {"cell": "1.13 nm², 64 atoms before the gas, 3×3 k-points and 510 eV", "whole_molecule": {"held_by": "1 bond between its N and the face's W", "shortest_distances_Å": {"its N to the face's W": 2.41}, "its_most_stretched_bond": "Si–N, by 6%", "bader_charge_of_the_bound_molecule_e": -0.08, "binding_energy_eV": {"r²SCAN+rVV10": -1.38, "optB88-vdW": -1.14}, "vibrations": "calculated", "desorption": {"log10_prefactor_per_second_at_250_C": 19.1, "log10_rate_constant_per_second": {"r²SCAN+rVV10": [3.1, 6.2, 8.3], "rev-vdW-DF2": [6.4, 8.8, 10.5], "optB88-vdW": [6.1, 8.6, 10.2], "spread": [3.3, 2.6, 2.2]}}}, "fastest_reaction_by_r²SCAN+rVV10_at_250_C": {"equation": "SiMe₃(NMe₂) → C₅H₁₄NSi* + H*, by C–H scission", "doubts": ["Some of these results are doubtful; see the notes after them."], "sort": "scission of one of its C–H bonds", "lengths_at_its_top_Å": {"C–H, parting": 1.39}, "bader_charge_of_the_gas's_atoms_at_its_end_e": -1.13, "barrier_eV": {"r²SCAN+rVV10": 0.32, "rev-vdW-DF2": 0.34, "optB88-vdW": 0.43, "spread": "0.11 eV (34%)"}, "top_eV": {"r²SCAN+rVV10": -1.06, "rev-vdW-DF2": -0.76, "optB88-vdW": -0.7, "spread": "0.36 eV (34%)"}, "reaction_energy_eV": {"r²SCAN+rVV10": -2.61, "rev-vdW-DF2": -2.16, "optB88-vdW": -2.03, "spread": "0.58 eV (22%)"}, "vibrations": "calculated", "log10_prefactor_per_second_at_250_C": 12.1, "notes_on_the_results": {"doubts": ["Its reaction energy is that of a lower form of the product, to which no way was calculated."]}}, "log10_rate_of_the_fastest_reaction_per_site_per_second": {"r²SCAN+rVV10": [5.4, 5.3, 5.3], "rev-vdW-DF2": [5.4, 5.3, 4.8], "optB88-vdW": [5.4, 5.2, 4.4], "spread": [0.0, 0.1, 0.9]}, "other_reactions": [{"equation": "SiMe₃(NMe₂) → SiMe₃* + NMe₂*", "doubts": ["Some of these results are doubtful; see the notes after them."], "r²SCAN+rVV10": {"reaction_energy_eV": -2.57}, "notes_on_the_results": {"doubts": ["No path was found.", "On its path the molecule comes near its periodic image, so the values include that contact."]}}]}, "Si₃N₄": {"cell": "1.16 nm², 105 atoms before the gas, 1×1 k-points and 510 eV", "whole_molecule": {"held_by": "1 hydrogen bond between its N and the face's H", "shortest_distances_Å": {"its N to the face's H": 2.12}, "bader_charge_of_the_bound_molecule_e": 0.01, "binding_energy_eV": {"r²SCAN+rVV10": -0.71, "rev-vdW-DF2": -0.63, "optB88-vdW": -0.85, "HSE06-D3(BJ)": -0.76, "ωB97M-V": -0.79, "spread": "0.22 eV (31%)"}, "vibrations": "calculated", "desorption": {"log10_prefactor_per_second_at_250_C": 17.7, "log10_rate_constant_per_second": {"r²SCAN+rVV10": [10.6, 12.0, 12.9], "rev-vdW-DF2": [11.5, 12.8, "at once"], "optB88-vdW": [9.0, 10.7, 11.8], "HSE06-D3(BJ)": [10.0, 11.5, 12.5], "ωB97M-V": [9.7, 11.3, 12.3], "spread": [2.5, 2.1, null]}}}, "fastest_reaction_by_r²SCAN+rVV10_at_250_C": {"equation": "N–H* + SiMe₃(NMe₂) → N–SiMe₃* + HNMe₂", "sort": "exchange of its NMe₂ with the face's N–H", "lengths_at_its_top_Å": {"N–H, parting": 1.58, "H–N, forming": 1.1, "Si–N, forming": 2.41}, "barrier_eV": {"r²SCAN+rVV10": 1.38, "rev-vdW-DF2": 1.32, "optB88-vdW": 1.37, "HSE06-D3(BJ)": 1.37, "ωB97M-V": 1.45, "spread": "0.13 eV (9%)"}, "top_eV": {"r²SCAN+rVV10": 0.67, "rev-vdW-DF2": 0.69, "optB88-vdW": 0.52, "HSE06-D3(BJ)": 0.61, "ωB97M-V": 0.66, "spread": "0.17 eV (25%)"}, "reaction_energy_with_the_by_product_in_the_gas_eV": {"r²SCAN+rVV10": -0.42, "rev-vdW-DF2": -0.34, "optB88-vdW": -0.43, "HSE06-D3(BJ)": -0.54, "ωB97M-V": -0.44, "spread": "0.20 eV (48%)"}, "desorption_barrier_of_the_by_product_eV": {"r²SCAN+rVV10": 0.5, "rev-vdW-DF2": 0.45, "optB88-vdW": 0.59, "HSE06-D3(BJ)": 0.53, "ωB97M-V": 0.55, "spread": "0.14 eV (28%)"}, "vibrations": "calculated", "log10_prefactor_per_second_at_250_C": 11.4}, "log10_rate_of_the_fastest_reaction_per_site_per_second": {"r²SCAN+rVV10": [-9.9, -8.2, -7.1], "rev-vdW-DF2": [-10.1, -8.4, -7.2], "optB88-vdW": [-8.0, -6.8, -5.9], "HSE06-D3(BJ)": [-9.2, -7.7, -6.6], "ωB97M-V": [-9.8, -8.1, -7.0], "spread": [2.1, 1.6, 1.3]}}}, "inhibitor_layers": {"W(110)": {"form": "a layer of SiC₅H₁₄N from SiMe₃(NMe₂), held by C–W and N–W bonds (SiMe₃(NMe₂) → SiC₅H₁₄N* + ½ H₂)", "molecules_in_the_cell": 3, "molecules_per_nm2": 2.0, "height_Å": 5.4, "bonds_to_the_face": {"Si–W": {"for_each_molecule": 0.3, "mean_Å": 3.18}, "C–W": {"mean_Å": 2.36}, "N–W": {"for_each_molecule": 1.0, "mean_Å": 2.4}}, "share_of_the_face_hidden_from_above": 0.84, "widest_opening_from_above_Å": 1.4, "widest_opening_with_one_missing_Å": 7.0, "energy_of_adding_the_first_eV": {"r²SCAN+rVV10": -1.63, "rev-vdW-DF2": -1.39, "optB88-vdW": -1.34, "spread": "0.29 eV (18%)"}, "loss_by_heat": {"equation": "C₅H₁₄NSi* → CH₂* + C₄H₁₂NSi*", "doubts": ["Only the scission of one of each molecule's Si–C bonds was searched. Its other bonds may part far sooner.", "Some of these results are doubtful; see the notes after them."], "top_eV": {"r²SCAN+rVV10": 0.15, "rev-vdW-DF2": 0.16, "optB88-vdW": 0.23, "spread": "0.08 eV (53%)"}, "reaction_energy_eV": {"r²SCAN+rVV10": -0.3, "rev-vdW-DF2": -0.24, "optB88-vdW": -0.12, "spread": "0.18 eV (60%)"}, "vibrations": "calculated and estimated", "log10_rate_of_crossing_its_top_per_molecule_per_second": {"r²SCAN+rVV10": [10.7, 11.0, 11.3], "rev-vdW-DF2": [10.5, 10.9, 11.1], "optB88-vdW": [9.7, 10.2, 10.6], "spread": [1.0, 0.8, 0.7]}, "notes_on_the_results": {"doubts": ["By r²SCAN+rVV10 at 250 °C its product mostly falls back, so its rate of crossing is an upper limit on its decomposing by this path.", "In C₅H₁₄NSi* → CH₂* + C₄H₁₂NSi* nothing was followed to the gas. Its products lie where the path ended, which may be far above their lowest places. So the molecule may decompose nearly as fast as it crosses that top."]}}, "loss_by_H₂O": {"equation": "C₅H₁₄NSi* + H₂O → SiMe₃(NMe₂) + OH*", "doubts": ["Some of these results are doubtful; see the notes after them."], "top_eV": {"r²SCAN+rVV10": 0.29, "rev-vdW-DF2": 0.3, "optB88-vdW": 0.22, "spread": "0.08 eV (28%)"}, "reaction_energy_with_the_by_product_in_the_gas_eV": {"r²SCAN+rVV10": 0.43, "rev-vdW-DF2": 0.32, "optB88-vdW": 0.3, "spread": "0.13 eV (30%)"}, "the_same_with_the_product_settled_to_a_lower_form_which_the_rates_do_not_use_eV": {"r²SCAN+rVV10": 0.1, "rev-vdW-DF2": 0.02, "optB88-vdW": 0.02, "spread": "0.08 eV (80%)"}, "vibrations": "calculated", "log10_rate_per_molecule_per_second": {"r²SCAN+rVV10": [-1.4, -0.8, -0.4], "rev-vdW-DF2": [-1.6, -1.0, -0.5], "optB88-vdW": [-0.6, -0.1, 0.2], "spread": [1.0, 0.9, 0.7]}, "notes_on_the_results": {"doubts": ["The layer is crowded, in that its weakest molecule gains 0.3 eV less than a lone one in r²SCAN+rVV10. Any one molecule's loss can relieve that, so a fast loss may only thin the layer."]}}}, "Si₃N₄": {"no_layer": "No layer was built, since by r²SCAN+rVV10 the whole molecule leaves within a second even at 100 °C, and no reaction that was found would leave a lasting product within an hour at 1 kPa and up to 400 °C."}}, "precursor_on_a_full_layer": {"W(110)": {"note": "These take the layer as given, though r²SCAN+rVV10 doesn't show it to stay at 150 or 250 or 350 °C.", "cell": "1.48 nm², with 147 atoms in the slab and its layer, 2×2 k-points and a cutoff of 540 eV", "doubts": ["Some of these results are doubtful; see the notes after them."], "not_searched": ["No further reaction was searched, since in the learned potential the precursor reacts freely with the face itself."], "whole_molecule": {"held_by": "the charge that it has traded with the surface, with no bond or hydrogen bond, going by distances", "shortest_distances_Å": {"its O to an inhibitor's H": 2.25}, "height_of_its_Hf_above_the_undisturbed_layer's_highest_heavy_atom_Å": 2.1, "bader_charge_of_the_bound_molecule_e": -0.66, "binding_energy_eV": {"rev-vdW-DF2": -1.06, "optB88-vdW": -1.38}, "vibrations": "estimated", "desorption": {"log10_prefactor_per_second_at_250_C": 17.7, "log10_rate_constant_per_second": {"r²SCAN+rVV10": [5.8, 8.1, 9.6], "rev-vdW-DF2": [6.4, 8.6, 10.0], "optB88-vdW": [2.5, 5.4, 7.4], "spread": [3.9, 3.2, 2.6]}}}, "fastest_reaction_by_r²SCAN+rVV10_at_250_C": {"equation": "Hf(NO₃)₄ → HfN₄O₁₂*, with its ring open, where the product has changes beyond this equation (1 more N–O bond parted)", "doubts": ["Some of these results are doubtful; see the notes after them."], "sort": "scission of its N–O bond", "reaction_energy_eV": {"r²SCAN+rVV10": -9.31, "rev-vdW-DF2": -8.42, "optB88-vdW": -8.93, "spread": "0.89 eV (10%)"}, "vibrations": "estimated", "notes_on_the_results": {"doubts": ["No barrier was found on the path to its product, so its rate is an upper limit.", "That nothing hinders its way from the gas is the learned potential's finding alone.", "The search moved inhibitors by up to 2.7 Å across the face, and the energies include that. No barrier to those moves was calculated, so the layer may block more than this shows.", "Other bonds changed too, or an inhibitor was pushed up, and the energies include that."]}}, "log10_rate_of_the_fastest_reaction_per_site_per_second": {"r²SCAN+rVV10": [4.1, 4.0, 4.0], "rev-vdW-DF2": [4.1, 4.0, 4.0], "optB88-vdW": [4.1, 4.0, 4.0], "spread": [0.0, 0.0, 0.0]}, "notes_on_the_results": {"doubts": ["The bound precursor is partly or wholly an ion, with no bond to the face or the layer. Such ions repel, so this binding holds only for about one to a cell, and doesn't show that they would fill the sites. No hybrid checked that transfer of charge, which semilocal functionals tend to overstate."]}}}, "precursor_on_a_layer_with_one_molecule_missing": {"W(110)": {"note": "These take the layer as given, though r²SCAN+rVV10 doesn't show it to stay at 150 or 250 or 350 °C.", "cell": "1.48 nm², with 126 atoms in the slab and its layer, 2×2 k-points and a cutoff of 540 eV", "not_searched": ["No further reaction was searched, since in the learned potential the precursor reacts freely with the face itself."], "whole_molecule": "No adsorbed state in which it stays whole is given.", "fastest_reaction_by_r²SCAN+rVV10_at_250_C": {"equation": "Hf(NO₃)₄ → HfN₄O₁₂*, with its ring open, where the product has changes beyond this equation (1 O parted from the Hf and 4 more N–O bonds parted)", "doubts": ["Some of these results are doubtful; see the notes after them."], "sort": "scission of its N–O bond", "reaction_energy_eV": {"r²SCAN+rVV10": -20.65, "rev-vdW-DF2": -19.23, "optB88-vdW": -19.73, "spread": "1.42 eV (7%)"}, "vibrations": "estimated", "notes_on_the_results": {"doubts": ["No barrier was found on the path to its product, so its rate is an upper limit.", "That nothing hinders its way from the gas is the learned potential's finding alone.", "Other bonds changed too, or an inhibitor was pushed up, and the energies include that."]}}, "log10_rate_of_the_fastest_reaction_per_site_per_second": {"r²SCAN+rVV10": [4.1, 4.0, 4.0], "rev-vdW-DF2": [4.1, 4.0, 4.0], "optB88-vdW": [4.1, 4.0, 4.0], "spread": [0.0, 0.0, 0.0]}, "other_reactions": [{"equation": "Hf(NO₃)₄ → its products* (O–N parted and N–O parted)", "doubts": ["Some of these results are doubtful; see the notes after them."], "r²SCAN+rVV10": {"reaction_energy_eV": -10.95}, "notes_on_the_results": {"doubts": ["No barrier was found.", "That nothing hinders its way from the gas is the learned potential's finding alone."]}}], "notes_on_the_results": {"doubts": ["No sound bound state of the whole precursor was found, but a pose reacted as DFT relaxed it."]}}}, "comparison": {"about": "These are calculated steps on ideal slabs, and no forecast of whether or where a film grows, even where the methods agree. A rule that we built on such steps called 22 of 50 published cases of selective deposition rightly (44%), where always saying “no selectivity” gets 25. What follows comes from the same states as the rates above. The precursor's uptake is how often an empty site gains it for at least a second. Where the bound molecule stays that long, every collision is assumed to count, less any that a calculated saddle before that state turns back. Otherwise it's the collisions times the chance of its likeliest reaction that leaves its central atom there. It has a range where a product can fall back or carry that atom off, or where the whole molecule, if it ignored its neighbours, would fill most sites but leaves within a second, as the further step that uses that state up takes a second or no time. Where r²SCAN+rVV10 has a by-product leave within that second, its calculated exit is the further step, and gives no range. By our own criterion the inhibitor stays where a lone molecule takes the layer's form within 100 s at 100 Pa, and then can't return to the gas within a second. A form that loses an H to a metal, or an acidic one to a bare metallic nitride's N or a metal's adsorbed O (whose hop to the metal is assumed), stays instead unless it's over 0.2 eV uphill in free energy, with that H adsorbed or gone as H₂ at 0.1 Pa, and always where we lack the H's energy. The layer is then taken to be complete, unless heat removes one of its molecules, or takes one over the top of a scission on a metal (other than a β hydrogen's), within a second, which may only thin it, and the precursor then has no rate. Nor has it where a form that wouldn't last crosses such a top, or loses one of two fragments other than H, sooner than it returns to the gas. Otherwise, where no form stays the surface is taken to be clean, though a few molecules may still break there, and where only another form does, whose layer wasn't calculated, the precursor has no rate. A layer is full by our own cut-off on what a further molecule gains, and a missing molecule's site is as it was before the inhibitor came. Further bonds, cross-links and reactions of a molecule's leftover ligands are left out, and only a few sorts of loss were searched. A form that has given off a by-product is assumed not to return, though on a hydroxylated oxide it might, by taking a neighbouring OH's proton.", "the_inhibitor's_fate": {"W(110)": {"note": "These leave out a possible way of decomposing, which wasn't searched.", "r²SCAN+rVV10": ["thins or decomposes", "thins or decomposes", "thins or decomposes"], "rev-vdW-DF2": ["thins or decomposes", "thins or decomposes", "thins or decomposes"], "optB88-vdW": ["thins or decomposes", "thins or decomposes", "thins or decomposes"]}, "Si₃N₄": {"r²SCAN+rVV10": ["reacts too slowly to stay", "reacts too slowly to stay", "reacts too slowly to stay"], "rev-vdW-DF2": ["reacts too slowly to stay", "reacts too slowly to stay", "reacts too slowly to stay"], "optB88-vdW": ["reacts too slowly to stay", "reacts too slowly to stay", "reacts too slowly to stay"], "HSE06-D3(BJ)": ["reacts too slowly to stay", "reacts too slowly to stay", "reacts too slowly to stay"], "ωB97M-V": ["reacts too slowly to stay", "reacts too slowly to stay", "reacts too slowly to stay"]}}, "log10_of_the_precursor's_uptake_on_W(110)_over_that_on_Si₃N₄": {"without the inhibitor": {"r²SCAN+rVV10": [0.0, 0.7], "rev-vdW-DF2": ["0.0 to 1.6", 2.7, 3.4], "optB88-vdW": [0.0, 0.5, 1.4]}}, "at_250_C": {"the inhibitor": "By r²SCAN+rVV10, on W(110) the inhibitor thins or decomposes, and on Si₃N₄ it reacts too slowly to stay. On W(110) heat breaks up a better-held molecule of the layer in very roughly 10^-11 s (C₅H₁₄NSi* → CH₂* + C₄H₁₂NSi*, -0.3 eV), though its fragments may rejoin. What that leaves can differ from the calculated gap. On W(110) H₂O removes a better-held molecule of the layer in about 10^1 s (C₅H₁₄NSi* + H₂O → SiMe₃(NMe₂) + OH*, +0.4 eV), which may only thin it, as it's crowded. What that leaves can differ from the calculated gap.", "without the inhibitor": "By r²SCAN+rVV10, on W(110) the precursor is taken up by reacting (Hf(NO₃)₄ → HfN₃O₁₀* + O* + NO*, in which further bonds part too), at about 10^4 s⁻¹. On W(110) DFT didn't search for a barrier on the way to that path's start, so the rate may be too high. On Si₃N₄ the precursor is taken up by reacting (N–H* + Hf(NO₃)₄ → N–Hf(NO₃)₃* + HNO₃), at about 10^3 s⁻¹. On Si₃N₄ that uptake is an empty site's, but most sites hold the whole molecule, and so react at about 10^2 s⁻¹. Its calculated uptake is within tenfold on the two by r²SCAN+rVV10 and optB88-vdW, but at least tenfold faster on W(110) by rev-vdW-DF2. It's over 1 s⁻¹ on both by all 3 methods."}}, "run_times": {"about": "Measured hours of all the calculations that this pair draws on, most of which other records share. A card is a GPU.", "programs": ["dft", "dft", "PET-MAD-S 1.6.0", "simple-dftd3 1.7"], "r²SCAN+rVV10": {"core_hours": 1419.74, "card_hours": 0.11}, "rev-vdW-DF2": {"core_hours": 91.15}, "optB88-vdW": {"core_hours": 87.41}, "HSE06-D3(BJ)": {"core_hours": 4.85, "card_hours": 0.03}, "ωB97M-V": {"core_hours": 2.68, "card_hours": 0.1}, "searches, and other runs": {"core_hours": 332.91, "card_hours": 0.14}}}